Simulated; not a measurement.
{"formula": "Co3Ir", "space_group": "Pmmn", "property": "optical response and colour of a metal", "method": {"name": "r²SCAN", "program": "dft", "known_error": "In our tests on 21 metals, its reflectance near 633 nm missed the measured one by 4 percentage points in the median, but by 19 to 28 in copper, TiN and AuAl₂, and in an earlier test by 38 in VN."}, "notes": ["The spectrum is that of independent particles, without local fields or spin–orbit coupling. The free electrons' damping isn't calculated, but taken as 0.1 eV. The transitions between bands are smeared by 0.1 eV, and their lifetimes, which would smooth peaks and dips, are left out.", "A reflectance is a flat surface's at normal incidence, and the colour is that of its mirror reflection in daylight. They and ε are means over polarisations. The film is free-standing and has that mean ε, and the sunlight is AM1.5G. The sphere is far smaller than the wavelength, and a value for a range is a mean over photon energy.", "These are the figures of the magnetic order that is given, and can change much with that order. The plasma energy and colour can be far off if the moments are false.", "The lowest plasmon is taken as the first energy at which ε₁ rises through zero with an ε₂ under 2, or under 5 if that zero is sharp.", "The remaining notes are on the crystal's structure and ground state.", "r²SCAN puts the magnetic metals Cr, Fe and Co too low in energy beside many of their compounds, so one that has been made can seem unstable, most of all where that element is among its competing phases.", "The magnetic orders were compared without spin–orbit coupling, which is strong on Ir, and can change which is lowest.", "r²SCAN can give a metal moments that are too large, or that the real one lacks, and can choose the wrong order."], "structure": {"origin_choice": 2, "cell": {"a": 4.127, "b": 5.147, "c": 4.437}, "sites": [["Co", "2a", 0.25, 0.25, 0.1783], ["Co", "4e", 0.25, 0.4989, 0.6631], ["Ir", "2b", 0.25, 0.75, 0.165]], "relaxed_in": "r²SCAN", "starting_structure": "a calculated one from the Alexandria database"}, "values": {"unscreened_plasma_energy_of_free_electrons_eV": 5.33, "least_unscreened_plasma_energy_over_polarisations_eV": 4.91, "polarisation_of_plasmon_and_onset": "along a", "lowest_plasmon_eV": null, "interband_onset_eV": null, "reflectance_percent": {"450 nm": 67, "550 nm": 66, "633 nm": 65, "650 nm": 65}, "permittivity_at_633_nm": {"ε1": -2.8, "ε2": 40}, "interband_ε2": {"0.5 eV": 43, "0.75 eV": 37, "1 eV": 33, "1.25 eV": 36, "1.5 eV": 46, "2 eV": 39, "3 eV": 19, "5 eV": 7.0}, "plasmonic_quality_−ε1/ε2_at_633_nm": 0.07, "colour_CIELAB": {"L*": 85, "a*": -1, "b*": -1, "C*": 1}, "sunlight_absorbed_by_an_opaque_piece_percent": 34, "daylight_through_a_10_nm_film_percent": 10, "width_of_hyperbolic_range_eV": 0.0, "absorption_of_a_small_sphere_in_water_um2_per_um3": {"400 to 700 nm": 8.7, "700 to 1350 nm": 3.2}, "mean_interband_ε2_from_800_to_2500_nm": 38}, "ground_state": {"method": "r²SCAN", "program": "dft", "energy_above_hull_meV_per_atom": 19, "magnetic_order": "ferromagnetic"}, "notes_on_the_results": {"notes": ["The free electrons' plasma energy is 5.33 eV (5.9 along a, 5.1 along b and 4.9 along c). The plasmon is given for light polarised along a, where the crystal conducts best. That polarisation's ε₁ first rises through zero at 1.25 eV, but with an ε₂ of 36 that is too damped to count as a plasmon. That polarisation has no plasmon up to 24 eV.", "Up to 8 eV, the mean ε₂ of the transitions between bands has a local peak of 46 at 1.6 eV. For light polarised along a, the ε₂ of the transitions between bands is already over 1 at 0.3 eV, the lowest energy that is looked at, so no onset is given.", "At 633 nm, by axis, ε is −8.1 + 34i along a, −2.2 + 42i along b and 1.8 + 43i along c.", "The absorption of a small sphere of it in water has no strong, clear peak between 0.5 and 5 eV, but rises to 71 μm² per μm³ by 5 eV. The sphere's plasmon needs ε₁ near −3.5 and a small ε₂.", "From 1.55 eV to 2.08 eV, ε₁ is negative for one polarisation and positive for another, and that is the widest of several such stretches. But to count as hyperbolic it has to be larger in size than ε₂ in both, and no such range is 0.05 eV wide. Within that stretch it comes nearest at 1.79 eV, where ε is −5.0 + 39i along a, −0.69 + 45i along b and 5.6 + 44i along c."]}, "run_times": {"this_property": ["r²SCAN single point with independent-particle optics (8 atoms, 896 k-points, 448-point k-mesh for the optics, 147 bands, k·p interpolation between the k-points, spin-polarised): 1.8 min on 16 vCPUs (AMD EPYC)."]}}